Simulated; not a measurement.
{"formula": "C18H34N4NiO14", "space_group": "P-1", "property": "magnetic ground state among collinear orders", "method": {"name": "r²SCAN+rVV10", "program": "dft", "known_error": "On insulators without a U in our tests, it told rightly whether a magnet has a net moment or is an antiferromagnet in 124 of 135, missed measured ordered moments by 0.4 μB on average, and gave an order to 9 of 22 that really have none. Its competing phases and elements may have used any of our builds. Put on one zero, their energies agreed within 0.13 meV per atom in nine of ten, but about one magnetic run in fifty ended in another state."}, "notes": ["The moments are spins alone, and a site's is that within a sphere whose radius is about 0.4 of its atom's shortest bond.", "A label such as O1 counts that element's sites, in the structure's order.", "Without a U, the gap in r²SCAN+rVV10 of a compound with moments on an open d shell can be several times too narrow."], "caution": "Some of these results are doubtful; see the notes after them.", "values": {"magnetic_order": "ferromagnetic", "kind_of_order_is_decided_in_this_method": false, "net_moment_μB_per_formula_unit": 2.0, "magnetisation_T": 0.038, "site_moments_μB": {"Ni": 1.68, "O1": 0.03, "O2": 0.03}, "list_of_orders": [{"order": "spins opposed in all of the Ni–Ni pairs at 7.14 Å, all at 8.86 Å and none at 10.45 Å", "energy_meV_per_magnetic_atom": -0.1}, {"order": "spins opposed in all of the Ni–Ni pairs at 7.14 Å, all at 8.86 Å and all at 10.45 Å", "energy_meV_per_magnetic_atom": -0.1}, {"order": "spins opposed in all of the Ni–Ni pairs at 7.14 Å, none at 8.86 Å and none at 10.45 Å", "energy_meV_per_magnetic_atom": -0.1}, {"order": "spins opposed in all of the Ni–Ni pairs at 7.14 Å, none at 8.86 Å and all at 10.45 Å", "energy_meV_per_magnetic_atom": -0.1}, {"order": "parallel spins", "energy_meV_per_magnetic_atom": 0}]}, "structure": {"cell": {"a": 7.137, "b": 8.861, "c": 10.448, "alpha": 94.79, "beta": 91.78, "gamma": 111.32}, "sites": [["N", "2i", 0.1824, 0.9502, 0.3724], ["N", "2i", 0.2599, 0.1882, 0.5077], ["H", "2i", 0.0716, 0.6766, 0.9105], ["H", "2i", 0.1068, 0.7389, 0.2512], ["H", "2i", 0.1455, 0.4995, 0.1297], ["H", "2i", 0.1563, 0.0113, 0.2977], ["H", "2i", 0.172, 0.5802, 0.424], ["H", "2i", 0.1657, 0.5863, 0.6854], ["H", "2i", 0.2441, 0.2485, 0.4306], ["H", "2i", 0.3108, 0.9023, 0.0162], ["H", "2i", 0.3236, 0.2533, 0.594], ["H", "2i", 0.3159, 0.0136, 0.6882], ["H", "2i", 0.3295, 0.7735, 0.7685], ["H", "2i", 0.3775, 0.0771, 0.9661], ["H", "2i", 0.3632, 0.6542, -0.0001], ["H", "2i", 0.381, 0.4035, 0.7932], ["H", "2i", 0.4217, 0.6624, 0.6547], ["H", "2i", 0.4537, 0.7238, 0.14], ["H", "2i", 0.4218, 0.5433, 0.2825], ["Ni", "1a", 0, 0, 0], ["C", "2i", 0.0931, 0.3706, 0.0963], ["C", "2i", 0.1553, 0.2806, 0.1972], ["C", "2i", 0.1563, 0.7908, 0.3494], ["C", "2i", 0.1598, 0.3453, 0.9625], ["C", "2i", 0.1902, 0.7067, 0.4451], ["C", "2i", 0.2399, 0.033, 0.4914], ["C", "2i", 0.2515, 0.7874, 0.5709], ["C", "2i", 0.2734, 0.9482, 0.5929], ["C", "2i", 0.294, 0.6984, 0.6764], ["O", "2i", 0.1055, 0.2025, 0.9072], ["O", "2i", 0.1252, 0.1311, 0.1724], ["O", "2i", 0.2317, 0.3606, 0.3033], ["O", "2i", 0.2642, 0.4693, 0.9101], ["O", "2i", 0.2662, 0.9707, 0.9635], ["O", "2i", 0.4108, 0.756, 0.059], ["O", "2i", 0.4652, 0.3605, 0.7384]], "relaxed_in": "r²SCAN+rVV10", "starting_structure": "a measured one from the Crystallography Open Database"}, "ground_state": {"method": "r²SCAN+rVV10", "program": "dft", "energy_above_hull_meV_per_atom": 92}, "notes_on_the_results": {"notes": ["By their coarse meshes of k-points, the list's energies can be several meV off.", "Its volume ends 6% smaller than in the measured structure from which it began. The calculation leaves out thermal and zero-point expansion.", "The magnetic order is undecided, since the lowest states are too close to rank with confidence. One of them has opposed spins and no net moment, and the values are for another. The spins lie 7.1 Å or more apart and hardly couple, so they would be paramagnetic at all but the lowest temperatures.", "No state is clearly lower than this one, of those found from nine collinear starts. The list's distances and energies, per Ni, are from rougher runs with fewer k-points, on the structure relaxed from parallel spins. With the full k-points, and relaxed only where that promised a gain, the best other state lies 0.1 meV per Ni lower. That is so slight that parallel spins are shown by convention. The list leaves out further states, from 0.0 up.", "Removing the spin costs 2.0 eV with no atom moved, so that wasn't relaxed."]}}